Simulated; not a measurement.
{"formula": "Sr2PdGa3Sn4", "space_group": "P-4m2", "property": "Mössbauer parameters", "of": {"nucleus": "119Sn"}, "method": {"name": "r²SCAN", "program": "dft", "known_error": "In our tests its isomer shifts missed 27 measured ones by 0.12 mm/s on average, and its splittings were typically a quarter off, and too large for tin(II)."}, "notes": ["The parameters are for atoms at rest. Velocities are for the γ ray of 23.87 keV. The splitting has the sign of eQVzz, for the excited level's tabulated quadrupole moment Q of −132 mb (Stone, IAEA, INDC(NDS)-0833, 2021). A site's number counts its element's sites in the structure's order.", "The isomer shift is against CaSnO₃ or SnO₂, from the density at the nucleus by a straight line that is fitted to the measured shifts of 27 sites. How well it ranks similar crystals hasn't been tested.", "Spin–orbit coupling is left out, which can move the gradients at and beside Sn. In our tests it moved some heavy elements' by next to nothing, and Bi's in Bi₂Se₃ by over half.", "The remaining notes are on the crystal's structure and ground state.", "r²SCAN puts grey tin, the reference for Sn, about 0.1 eV per atom too far below white tin, the metal (against the real difference in Mehl et al., arXiv:2010.07168). So a metal's formation energy can be about 0.1 eV too high for each Sn atom, as our fit to measured intermetallics also finds, with a wide scatter. That changes its energy above the hull only where elemental Sn is a competing phase."], "values": {"sites": {"Sn1": {"isomer_shift_mm_per_s": 2.43, "quadrupole_splitting_mm_per_s": 0.99, "Vzz_1e21_V_per_m2": -11.9, "asymmetry": 0, "Vzz_axis": "along c"}, "Sn2": {"isomer_shift_mm_per_s": 2.41, "quadrupole_splitting_mm_per_s": 1.23, "Vzz_1e21_V_per_m2": -14.8, "asymmetry": 0, "Vzz_axis": "along c"}, "Sn3": {"isomer_shift_mm_per_s": 1.87, "quadrupole_splitting_mm_per_s": 1.0, "Vzz_1e21_V_per_m2": -11.6, "asymmetry": 0.51, "Vzz_axis": "at right angles to c"}}, "mean_isomer_shift_mm_per_s": 2.15}, "structure": {"cell": {"a": 4.84, "c": 10.822}, "sites": [["Sr", "2g", 0, 0.5, 0.2311], ["Pd", "1a", 0, 0, 0], ["Ga", "1b", 0.5, 0.5, 0], ["Ga", "2g", 0, 0.5, 0.6326], ["Sn", "1c", 0.5, 0.5, 0.5], ["Sn", "1d", 0, 0, 0.5], ["Sn", "2g", 0, 0.5, 0.879]], "relaxed_in": "r²SCAN", "starting_structure": "a calculated one from the Alexandria database"}, "ground_state": {"method": "r²SCAN", "program": "dft", "energy_above_hull_meV_per_atom": 104, "magnetic_order": "none"}, "notes_on_the_results": {"notes": ["By Löwdin's projections, Sn1's valence shell holds 1.39 s and 2.47 p electrons, of which the p orbital along the axis of Vzz holds 0.95 electrons, and the two across it 0.76 each on average; Sn2's valence shell holds 1.39 s and 2.48 p electrons, of which the p orbital along the axis of Vzz holds 0.97 electrons, and the two across it 0.76 each on average; Sn3's valence shell holds 1.24 s and 2.76 p electrons, of which the p orbital along the axis of Vzz holds 1.06 electrons, and the two across it 0.85 each on average. These counts move charge from anions to cations, so they compare only between sites with like neighbours, and to about 0.03 electron. In our tests such counts followed large changes of a gradient, but not always those of about 10%. In a few test crystals an s electron was worth about +3.6 mm/s of shift, and a p electron −0.4."]}, "run_times": {"this_property": ["r²SCAN single point with electric field gradients, 2 runs (10 atoms): 24 s (1,568 k-points) and 25 s (726 k-points) on 16 vCPUs (AMD EPYC).", "r²SCAN single point (10 atoms, 384 k-points): 43 s on 4 vCPUs (AMD EPYC).", "Together these used 16 vCPU-minutes."]}}